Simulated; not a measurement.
{"material": "amorphous In₂O₃", "defect": "Nb in place of In", "method": "These results are calculated by density functional theory, in the hybrid HSE06 unless a key names another functional. The film is modelled by 6 periodic cells, with no surface, which were chosen from 8 for a low energy and a wide gap. First the learned potential PET-MAD-S 1.6 quenched them from the melt at about 60 K/ps, with springs to keep hot anions from pairing. r²SCAN then aged each by keeping whichever of over 100 local disturbances lowered it, and r²SCAN+rVV10 relaxed it to zero stress. Plain r²SCAN then relaxed its atoms once more. Each site is a random In atom of a cell. The film only relaxes about the defect, and isn't melted or annealed with it, so an impurity that was there during growth may be bonded otherwise. Our plane-wave PAW DFT code relaxed each charge at fixed volume and spin, first in r²SCAN (500 eV) from distorted starts and from the neighbouring charges' structures, and then in HSE06 (450 eV) from the best of those, at the k-point (¼, ¼, ¼), with Γ too for the band edges. Spin–orbit coupling and zero-point motion are left out. Charged cells have Kumagai and Oba's correction, and vertical levels that of Gake et al., both in our own code, with the film's dielectric constants from perturbation theory in r²SCAN, at Γ in one to three of its cells.", "known_error": "In our tests, mostly on vacancies, H and main-group guests in oxides and nitrides, a site's thermodynamic level in HSE06 moved by 0.05 eV in VASP at the same structures (root mean square), by 0.2 in a cell four times as large, and by 0.2 with 60% more starts, which moved a mean of six sites by 0.1. Most hardly moved, and a few by 1 eV or more. Those starts moved HSE06's vertical levels by 0.4 eV, and formation energies in both HSE06 and r²SCAN by 0.2, apart from two sites in Si₃N₄. Where we compared them, HSE06's gaps of such cells lay from about 1.5 eV under measured ones (SiO₂ and AlN) to about 1 over (Nb₂O₅), so whether a level near an edge is in a real film's gap isn't settled.", "check_against_measurements": "In HSE06, eleven vertical levels in amorphous oxides were 0.9 eV from measured absorption, photoemission and detrapping energies (root mean square), which misses our bar of 0.6, though an absorption also has the attraction that these leave out. The error in a change was 1.2 eV, against 2.1 for predicting none. HSE06's thermodynamic levels in two silicate glasses failed against redox potentials in melts: under 80% of pairs were in order, and changes were worse than predicting none. A melt compensates each charge and these cells don't, and the errors follow the defect's charge, by about 1 eV for each unit.", "definitions": "A level is the Fermi level at which two relaxed charges are equal in energy, whatever barrier lies between them. A vertical level keeps the atoms of its first charge, and has no attraction between electron and hole. Each method's edges are its own highest filled and lowest empty levels of the same cell with nothing added. They can be tail states, and they and the film's own traps can lie on the miscoordinated atoms that a fast quench leaves. U is the level at which a charge gains an electron less that at which it loses one. It is given only at sites where every carrier is on or beside the defect, and the spin on the Nb changes in both steps with no bond between anions made or broken, so its mean needn't be the difference of the mean levels. A carrier counts as spread if under about half of it lies in a sphere of 15 atoms' volume. So small a cell can't hold a shallow, hydrogen-like state. A state with no unpaired electron is spin-restricted. Each method has its own state of each charge, which is the lowest that it found, except that one with a spread carrier has to be 0.7 eV lower to count, and one with a carrier trapped elsewhere 0.5 eV. Charges that weren't tried can be lower, as the film itself can trap further carriers. A bond is any contact within 0.45 Å of the covalent radii's sum that no third atom bridges at over 80°. Formation energies have the Fermi level at the method's own valence edge, and exchange atoms with bcc Nb and tetragonal In. They leave out what the glass itself gained, where undoing the defect shows a gain. If the Nb held all the change, its formal valence would be the charge plus 3. An atom's spin or share is that in its Voronoi cell.", "charges_tried": ["+2", "+1", "0", "−1"], "site": "5 of 6", "place_angstrom": [7.46, 8.31, 5.59], "bonds_of_the_In_that_was_there_in_r2scan": "O at 2.12, O at 2.13, O at 2.22, O at 2.23, O at 2.25, O at 2.26 Å", "the_host_cells_atoms_by_number_of_bonds_in_r2scan": {"In": {"4": 1, "5": 16, "6": 25}, "O": {"3": 18, "4": 45}}, "structure_before_relaxing_made_from_the_r2scan_host": {"lattice_angstrom": [[11.082, 0.088, -0.515], [0.084, 11.219, 0.023], [-0.516, 0.017, 11.372]], "positions_angstrom": {"In1": [3.21, 7.1, 1.6], "In2": [7.76, 7.06, 2.15], "In3": [7.23, 2.77, 7.62], "In4": [1.59, 1.68, 11.07], "In5": [4.67, 5.06, 7.81], "In6": [4.17, 2.0, 8.85], "In7": [0.44, 5.51, 0.31], "In8": [4.69, 6.57, 4.82], "In9": [-0.03, 9.4, 11.03], "In10": [6.62, 4.74, 10.38], "In11": [10.27, 2.87, 4.94], "In12": [2.03, 4.19, 6.14], "In13": [7.79, 0.8, 4.27], "In14": [5.88, 9.59, 2.87], "In15": [10.37, 0.81, 7.76], "In16": [8.93, 3.39, 1.87], "In17": [9.41, 5.43, 7.63], "In18": [0.04, 0.72, 2.55], "In19": [10.26, 8.63, 7.57], "In20": [7.61, 4.67, 4.9], "In21": [3.17, 10.27, 1.17], "In22": [5.38, -0.2, 6.3], "In23": [1.41, 6.4, 8.99], "In24": [2.42, 9.97, 8.76], "In25": [5.77, 4.24, 2.2], "In26": [1.27, 4.18, 2.99], "In27": [5.88, 1.47, 0.74], "In28": [9.35, 2.78, 10.25], "In29": [10.54, 6.9, 4.77], "In30": [8.58, 10.85, 1.21], "In31": [5.67, 8.15, 8.27], "In32": [0.11, 8.11, 2.44], "In33": [7.49, 10.87, 8.99], "In34": [2.67, 9.39, 4.57], "In35": [10.71, 10.42, 4.84], "In36": [3.27, 1.39, 3.31], "In37": [5.89, 9.52, -0.27], "In38": [2.15, 0.8, 6.39], "In39": [2.9, 4.56, 11.06], "In40": [8.24, 7.45, 10.25], "In41": [4.92, 3.01, 5.35], "O42": [6.7, 10.21, 4.72], "O43": [1.82, 8.74, 1.4], "O44": [0.97, 8.45, 9.26], "O45": [10.6, 10.17, 0.95], "O46": [9.93, 4.34, 0.31], "O47": [9.5, 8.92, 5.66], "O48": [8.37, 2.82, 3.85], "O49": [9.68, 10.19, 8.94], "O50": [6.86, 9.66, 7.29], "O51": [3.96, 1.11, 5.29], "O52": [8.23, 4.2, 9.09], "O53": [4.55, 5.49, 1.16], "O54": [7.71, 6.32, 0.2], "O55": [0.66, 10.52, 7.33], "O56": [10.6, 7.63, -0.2], "O57": [1.55, 10.74, 10.7], "O58": [6.84, 0.37, 2.34], "O59": [4.86, 2.38, 2.39], "O60": [2.57, 0.8, 8.45], "O61": [7.72, 5.04, 2.74], "O62": [6.73, 0.17, 10.93], "O63": [2.75, 3.33, 4.2], "O64": [5.63, 3.45, 9.09], "O65": [1.21, 6.13, 2.27], "O66": [6.93, 8.95, 9.85], "O67": [3.42, 7.65, 3.67], "O68": [1.97, 0.9, 1.71], "O69": [6.42, 7.64, 3.71], "O70": [8.74, 7.32, 8.28], "O71": [9.57, 11.17, 3.2], "O72": [7.42, 9.04, 1.39], "O73": [0.33, 4.84, 4.98], "O74": [9.01, 3.77, 6.41], "O75": [10.92, 2.77, 2.84], "O76": [11.05, 2.01, 9.34], "O77": [1.33, 0.1, 4.44], "O78": [5.76, 7.34, 6.39], "O79": [4.69, 11.21, 0.14], "O80": [4.67, 8.66, 1.22], "O81": [0.08, 6.66, 7.31], "O82": [2.88, 4.98, 8.99], "O83": [5.43, 4.7, 4.19], "O84": [6.99, 3.3, 0.66], "O85": [9.53, 1.6, 0.71], "O86": [5.79, 12.0, 8.19], "O87": [5.74, 6.25, 9.14], "O88": [3.49, 2.55, 10.79], "O89": [9.59, 0.9, 5.74], "O90": [1.75, 3.68, 0.8], "O91": [9.65, 7.33, 2.91], "O92": [4.15, 9.03, 9.37], "O93": [0.89, 2.47, 6.62], "O94": [6.27, 4.3, 6.54], "O95": [0.7, 8.58, 4.52], "O96": [3.92, 10.51, 3.19], "O97": [3.43, 9.99, 6.46], "O98": [1.84, 6.4, 11.13], "O99": [6.57, 1.68, 5.75], "O100": [8.49, 1.46, 8.64], "O101": [3.35, 5.79, 6.27], "O102": [3.7, 3.16, 7.07], "O103": [-0.19, 5.17, 9.62], "O104": [8.58, 6.38, 5.56], "Nb105": [7.46, 8.31, 5.59]}}, "gap_in_hse06_ev": 2.21, "gap_in_r2scan_ev": 1.24, "levels": [{"charges": "+2/+1", "above_valence_edge_in_hse06_ev": null, "below_conduction_edge_in_hse06_ev": null, "notes_on_hse06": ["Here there is no value, as a carrier is spread over the cell at charge +1."]}, {"charges": "+1/0", "above_valence_edge_in_hse06_ev": null, "below_conduction_edge_in_hse06_ev": null, "notes_on_hse06": ["Here there is no value, as a carrier is spread over the cell at charge +1 and 0."]}, {"charges": "0/−1", "above_valence_edge_in_hse06_ev": null, "below_conduction_edge_in_hse06_ev": null, "notes_on_hse06": ["Here there is no value, as a carrier is spread over the cell at charge 0 and −1."]}], "states_in_hse06": [{"charge": "+2", "unpaired_electrons": 0, "lowest_of_the_charges_tried_at_fermi_levels": "throughout the gap", "formation_energy_in_r2scan_ev": -6.95, "correction_included_in_hse06_ev": 0.51, "bonds_of_the_added_Nb": "O at 1.96, O at 1.98, O at 1.98, O at 2.00, O at 2.03, O at 2.09 Å", "unpaired_electrons_tried_in_either_method": [0], "starts": {"HSE06": 1, "r²SCAN": 6}, "largest_force_ev_per_angstrom": 0.016, "relaxed_positions_of_atoms_that_moved_over_0.15_angstrom": {"In5": [4.63, 4.92, 7.88], "In8": [4.54, 6.47, 4.9], "O47": [9.24, 9.06, 5.7], "O50": [6.89, 9.47, 7.13], "O69": [6.65, 7.85, 3.77], "O74": [9.01, 3.97, 6.34], "O78": [5.83, 7.4, 6.24], "O86": [5.67, 11.69, 8.24], "O104": [8.41, 6.64, 5.41]}}, {"charge": "+1", "unpaired_electrons": 1, "carriers": "some spread over the cell", "bonds_of_the_added_Nb": "O at 1.96, O at 1.98, O at 1.98, O at 1.99, O at 2.03, O at 2.10 Å", "atoms_with_most_spin": [{"atom": "In34", "spin": 0.02, "from_the_added_atom_angstrom": 5.0, "bonds": "O at 2.10, O at 2.11, O at 2.16, O at 2.18, O at 2.27 Å"}], "unpaired_electrons_tried_in_either_method": [1], "starts": {"HSE06": 2, "r²SCAN": 7}, "largest_force_ev_per_angstrom": 0.037, "relaxed_positions_of_atoms_that_moved_over_0.15_angstrom": {"In5": [4.63, 4.92, 7.88], "In8": [4.53, 6.47, 4.9], "O47": [9.24, 9.06, 5.7], "O50": [6.89, 9.46, 7.12], "O69": [6.65, 7.85, 3.77], "O74": [9.01, 3.96, 6.34], "O78": [5.83, 7.39, 6.23], "O86": [5.67, 11.67, 8.24], "O104": [8.41, 6.64, 5.41]}}, {"charge": "0", "unpaired_electrons": 0, "carriers": "some spread over the cell", "bonds_of_the_added_Nb": "O at 1.95, O at 1.98, O at 1.98, O at 1.99, O at 2.03, O at 2.10 Å", "other_minima": [{"uncorrected_energy_over_this_in_hse06_ev": 0.66, "unpaired_electrons": 2}], "unpaired_electrons_tried_in_either_method": [0, 2], "starts": {"HSE06": 4, "r²SCAN": 11}, "largest_force_ev_per_angstrom": 0.014, "relaxed_positions_of_atoms_that_moved_over_0.15_angstrom": {"In5": [4.63, 4.91, 7.89], "In8": [4.51, 6.46, 4.91], "O47": [9.23, 9.06, 5.7], "O50": [6.89, 9.46, 7.12], "O64": [5.71, 3.32, 9.06], "O69": [6.66, 7.87, 3.76], "O74": [9.01, 3.96, 6.34], "O78": [5.83, 7.39, 6.23], "O86": [5.66, 11.65, 8.26], "O101": [3.29, 5.76, 6.4], "O104": [8.41, 6.64, 5.41]}}, {"charge": "−1", "unpaired_electrons": 1, "carriers": "some spread over the cell", "bonds_of_the_added_Nb": "O at 2.00, O at 2.05, O at 2.06, O at 2.09, O at 2.11, O at 2.12 Å", "atoms_with_most_spin": [{"atom": "Nb105", "spin": 0.75}], "unpaired_electrons_tried_in_either_method": [1, 3], "starts": {"HSE06": 2, "r²SCAN": 12}, "largest_force_ev_per_angstrom": 0.003, "relaxed_positions_of_atoms_that_moved_over_0.15_angstrom": {"O74": [9.02, 3.93, 6.36], "O78": [5.81, 7.44, 6.27], "O86": [5.66, 11.74, 8.26], "O104": [8.46, 6.6, 5.4]}}]}